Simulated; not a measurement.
{"formula": "LaY2Te3", "space_group": "Immm", "property": "plasma frequency and Fermi velocity", "method": {"name": "r²SCAN+rVV10", "program": "The DFT code and BoltzTraP2 26.3.1", "known_error": "In our tests on 28 metals, its plasma frequencies missed the measured ones by 13% in the median and were mostly too high, most of all in the magnets Fe and FeSn, at 1.7 and 2.6 times the measured."}, "notes": ["BoltzTraP2 interpolated the bands from 454 irreducible k-points. The sums over the Fermi surface are at 300 K, without spin–orbit coupling. The plasma frequency is Drude's, unscreened. All electrons are taken to have one mean free path λ, which isn't calculated. Correlations that make electrons heavier are left out."], "caution": "The crystal's structure or ground state is in some doubt; see the notes after the results.", "structure": {"cell": {"a": 4.401, "b": 6.25, "c": 13.319}, "sites": [["La", "2a", 0, 0, 0], ["Y", "4i", 0, 0, 0.343], ["Te", "2d", 0.5, 0, 0.5], ["Te", "4j", 0.5, 0, 0.1786]], "relaxed_in": "r²SCAN+rVV10", "starting_structure": "a calculated one from the Alexandria database"}, "values": {"plasma_frequency_eV": 4.53, "rms_fermi_velocity_1e5_m_per_s": 6.28, "resistivity_times_mean_free_path_1e-16_ohm_m2": 16.0, "lowest_plasma_frequency_eV": 3.72, "highest_plasma_frequency_eV": 5.17, "resistivity_times_mean_free_path_along_best_axis_1e-16_ohm_m2": 12.5, "resistivity_times_mean_free_path_along_worst_axis_1e-16_ohm_m2": 22.6}, "ground_state": {"method": "r²SCAN+rVV10", "program": "dft", "energy_above_hull_meV_per_atom": 31, "magnetic_order": "none"}, "notes_on_the_results": {"notes": ["The plasma frequency is 5.17 eV along b, 4.59 along a and 3.72 along c, with a root mean square of 4.53. On their own k-mesh, these sums have 0.61 states per eV and atom at the Fermi level.", "The resistivity times λ is 12.5 × 10⁻¹⁶ Ω m² along b, 15.9 along a and 22.6 along c, with a harmonic mean of 16.0.", "The remaining notes are on the crystal's structure and ground state.", "Another structure of this formula, one from OQMD in space group P-3m1, lies 11 meV per atom below the crystal."]}, "run_times": {"this_property": ["r²SCAN+rVV10 single point with band energies (6 atoms, 243 k-points, bands at 77 k-points): 28 s on 4 vCPUs (Intel Xeon).", "r²SCAN+rVV10 single point with band energies, 4 runs (6 atoms, 243 k-points): from 10 s (bands at 192 k-points) to 21 s (bands at 320 k-points) on 16 vCPUs, summing to 60 s.", "BoltzTraP2, band interpolation and Boltzmann transport, 3 runs (6 atoms, 6 bands): from 7 s (77 irreducible k-points) to 9 s (454 irreducible k-points) on 4 vCPUs, summing to 23 s.", "Together these used 19 vCPU-minutes."]}}